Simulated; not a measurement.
{"formula": "C13H12BrF3O2", "space_group": "P2_1", "property": "relaxed structure and formation energy", "method": {"name": "r²SCAN+rVV10", "program": "dft", "known_error": "On molecular and organic crystals with hydrogen in our tests, none with a Hubbard U, it put 14 formation energies 0.1 eV per atom below their measured enthalpies, and made volumes 5% too small, on average. Its competing phases and elements may have used any of our builds. Put on one zero, their energies agreed within 0.13 meV per atom in nine of ten, but about one magnetic run in fifty ended in another state."}, "notes": ["The hull is built from a list of measured and predicted phases of these elements, in the same method. Most of those were relaxed by a learned potential and then loosely by DFT, which in a few left the potential's cell as it was.", "The formation energy leaves out zero-point energy, which matters with so much hydrogen.", "The cohesive energy is relative to free atoms, and not to free molecules.", "An organic compound can lie far above the hull and still keep, since its bonds change only over high barriers.", "The groups are judged by their atoms' distances, and leave out bonds to metals.", "A label such as C1 counts that element's sites, in the structure's order.", "The formation energy is relative to graphite, H₂ molecules, O₂ molecules, solid Br₂ and F₂ molecules.", "Our list of phases has no other structure of this formula, so none was compared.", "In a crystal of molecules, the gap in r²SCAN+rVV10 was typically 35 to 45% narrower than by G₀W₀ in our tests."], "structure": {"cell": {"a": 5.624, "b": 7.421, "c": 15.333, "beta": 100.75}, "sites": [["C", "2a", 0.0212, 0.0072, 0.3204], ["C", "2a", 0.0372, 0.9712, -0.0011], ["C", "2a", 0.0486, 0.6781, 0.634], ["C", "2a", 0.0496, 1, 0.1596], ["C", "2a", 0.135, 0.0573, 0.2421], ["C", "2a", 0.133, 0.9942, 0.9224], ["C", "2a", 0.1608, 0.0288, 0.0821], ["C", "2a", 0.2063, 0.9014, 0.388], ["C", "2a", 0.2548, 0.7133, 0.3572], ["C", "2a", 0.3582, 0.0748, 0.9301], ["C", "2a", 0.3878, 0.1103, 0.0871], ["C", "2a", 0.4839, 0.6282, 0.4046], ["C", "2a", 0.4861, 0.1341, 0.0115], ["H", "2a", 0.0356, 0.9486, 0.8585], ["H", "2a", 0.1179, 0.423, 0.8525], ["H", "2a", 0.137, 0.4055, 0.006], ["H", "2a", 0.1407, 0.8865, 0.4507], ["H", "2a", 0.1569, 0.2962, 0.7242], ["H", "2a", 0.3015, 0.1347, 0.258], ["H", "2a", 0.3784, 0.9736, 0.4031], ["H", "2a", 0.3387, 0.6968, 0.9844], ["H", "2a", 0.3632, 0.203, 0.6124], ["H", "2a", 0.4965, 0.6428, 0.4761], ["H", "2a", 0.4914, 0.1541, 0.1503], ["H", "2a", 0.4938, 0.4874, 0.3861], ["O", "2a", 0.1155, 0.6371, 0.2983], ["O", "2a", 0.1991, 0.4137, 0.7028], ["Br", "2a", 0.508, 0.0964, 0.8295], ["F", "2a", 0.1541, 0.6374, 0.5638], ["F", "2a", 0.1465, 0.2797, 0.398], ["F", "2a", 0.2057, 0.7802, 0.6887]], "relaxed_in": "r²SCAN+rVV10", "before_relaxation": {"source": "a measured one from the Crystallography Open Database", "space_group": "P2_1", "cell": {"a": 5.707, "b": 7.794, "c": 15.67, "beta": 99.5}, "sites": [["C", "2a", 0.0258, 0, 0.3189], ["C", "2a", 0.0391, 0.973, 0.0027], ["C", "2a", 0.042, 0.6704, 0.6414], ["C", "2a", 0.047, 0.9979, 0.1612], ["C", "2a", 0.1333, 0.0447, 0.2396], ["C", "2a", 0.1353, 0.9931, 0.93], ["C", "2a", 0.1557, 0.0306, 0.0827], ["C", "2a", 0.202, 0.9003, 0.3856], ["C", "2a", 0.2525, 0.7247, 0.3577], ["C", "2a", 0.3503, 0.0776, 0.9331], ["C", "2a", 0.374, 0.1116, 0.0859], ["C", "2a", 0.4663, 0.6416, 0.407], ["C", "2a", 0.4732, 0.1357, 0.0126], ["H", "2a", 0.0567, 0.9501, 0.8776], ["H", "2a", 0.0962, 0.4384, 0.8467], ["H", "2a", 0.1079, 0.4195, 0.0008], ["H", "2a", 0.138, 0.8931, 0.4392], ["H", "2a", 0.166, 0.3305, 0.73], ["H", "2a", 0.2713, 0.1104, 0.2476], ["H", "2a", 0.3497, 0.9638, 0.3974], ["H", "2a", 0.3803, 0.6897, 0.9842], ["H", "2a", 0.4001, 0.2173, 0.5905], ["H", "2a", 0.4396, 0.6167, 0.4646], ["H", "2a", 0.4547, 0.1504, 0.1388], ["H", "2a", 0.4979, 0.5368, 0.3788], ["O", "2a", 0.1265, 0.6531, 0.2987], ["O", "2a", 0.1986, 0.4139, 0.7016], ["Br", "2a", 0.496, 0.101, 0.8346], ["F", "2a", 0.1414, 0.6408, 0.5706], ["F", "2a", 0.148, 0.2662, 0.3835], ["F", "2a", 0.193, 0.7604, 0.6942]]}}, "values": {"formation_energy_eV_per_atom": -0.377, "energy_above_hull_meV_per_atom": 236, "cohesive_energy_eV_per_atom": 4.83, "band_gap_eV": 3.39, "gap_is_direct": false, "least_direct_gap_eV": 3.41, "density_g_per_cm3": 1.78, "volume_Å3_per_atom": 10.14, "magnetic_order": "none", "covalent_groups_of_non_metals_per_formula_unit": {"C13H12BrF3O2": 1}, "dimensions_of_bonding": 0, "is_polar": true, "nearest_neighbours_Å": {"H–O": 0.98, "C–H": 1.08, "C–O": 1.22, "C–F": 1.33, "C–C": 1.34, "C–Br": 1.9}, "neighbours": {"C1": "1 O at 1.41 Å and 3 C (1 at 1.51, 1 at 1.53 and 1 at 1.54 Å)", "C2, C4, C6, C11 and C13": "1 H at 1.08 to 1.09 Å and 2 C at 1.34 to 1.46 Å (C–C–C 118 to 126°)", "C3": "3 F (1 at 1.33, 1 at 1.35 and 1 at 1.36 Å) and 1 C at 1.53 Å", "C5": "1 H at 1.09 Å and 2 C at 1.34 and 1.51 Å (C–C–C 123°)", "C7": "3 C (2 at 1.40 and 1 at 1.46 Å)", "C8": "2 H at 1.09 and 1.10 Å (107° apart) and 2 C at 1.51 and 1.54 Å (C–C–C 113°)", "C9": "1 O at 1.22 Å and 2 C at 1.50 and 1.51 Å", "C10": "2 C at 1.39 Å (122° apart) and 1 Br at 1.90 Å", "C12": "3 H at 1.09 Å and 1 C at 1.50 Å", "H1, H2, H3, H4, H6, H7, H8, H9, H10, H11 and H12": "1 C at 1.08 to 1.10 Å", "H5": "1 O at 0.98 Å, facing 1 O at 1.91 Å (O–H···O 137°)", "O1": "1 C at 1.22 Å", "O2": "1 H at 0.98 Å and 1 C at 1.41 Å", "Br": "1 C at 1.90 Å", "F1, F2 and F3": "1 C at 1.33 to 1.36 Å"}, "lowest_mixture_of_other_formulas": [{"formula": "C", "share_of_atoms": 0.387}, {"formula": "(H3O)(HF)3F", "space_group": "P-1", "share_of_atoms": 0.177, "formation_energy_eV_per_atom": -1.541, "structure_is_from": "the Materials Project"}, {"formula": "CH4", "space_group": "I-43m", "share_of_atoms": 0.161, "formation_energy_eV_per_atom": -0.258, "structure_is_from": "the Materials Project"}, {"formula": "(H3O)Br", "space_group": "R3m", "share_of_atoms": 0.161, "formation_energy_eV_per_atom": -0.827, "structure_is_from": "the Materials Project"}, {"formula": "(H3O)(HF)F", "space_group": "P2_1/c", "share_of_atoms": 0.113, "formation_energy_eV_per_atom": -1.46, "structure_is_from": "the Materials Project"}], "energy_above_that_mixture_meV_per_atom": 236}, "measured": ["Measured at an unlisted temperature: a = 5.707 Å, b = 7.794 Å, c = 15.670 Å and β = 99.50° (Wang et al., Organic letters, 2007; COD 1505345). The relaxed volume is 8.6% smaller. In the measured cell, the relaxed fractional coordinates put every atom but H within 0.26 Å of its measured place, and every H within 0.45 Å. A measured place of H is often rough, above all where it was found with X-rays, which hardly see H and put it too near the atom that it is bonded to."], "notes_on_the_results": {"notes": ["DFT reaches this structure both by itself and after a learned potential has taken the relaxation's first steps. No distortion of lower symmetry was looked for, except any that an order of spins or orbitals brings, so the crystal may be unstable against one.", "Its volume ends 9% smaller than in the measured structure from which it began. The calculation leaves out thermal and zero-point expansion.", "The strongest bonds, judged by their lengths, form separate C₁₃H₁₂O₂BrF₃ groups, and the shortest contact between those is H–H at 2.24 Å. Between atoms other than H it is O–F at 3.05 Å.", "No moments survive from a start with parallel spins.", "The band gap is indirect, from a point near k = (0.24, 0, −0.48) to Γ. The least direct gap lies at Γ. Here k is in the reciprocal axes of the conventional cell."]}, "run_times": {"relaxation_and_ground_state": ["The learned potential PET-MAD, first guess at the structure, which DFT may not use (62 atoms): 47 s on 4 vCPUs (AMD EPYC).", "r²SCAN+rVV10 single point, 2 runs (62 atoms, 16 k-points, spin-polarised): 10 to 14 s each on 16 vCPUs (AMD EPYC).", "r²SCAN+rVV10 relaxation, 4 runs (62 atoms): from 12 s (16 k-points, 2 steps) to 48 s (16 k-points, 15 steps) on 16 vCPUs, summing to 2.1 min.", "r²SCAN+rVV10 single point with band energies, 2 runs (62 atoms, 16 k-points): 26 s (bands at 16 k-points) and 36 s (bands at 67 k-points) on 16 vCPUs.", "Together these used 60 vCPU-minutes."]}}